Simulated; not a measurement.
{"material": "amorphous SiO₂/largely crystalline HfO₂ with an oxide layer of 75% Gd and 25% Sr", "family": "dipole layers between amorphous silica and largely crystalline hafnia", "design": {"dopant": "Sr", "codopant": "Gd", "share": 75}, "added_cations_1e14_per_cm2": {"Gd": 5.44, "Sr": 1.81}, "method": "Learned potentials made this structure. NEP89 quenched the two films, and PET-MAD relaxed them, and then, with every mass set to 25 u, melted the middle of the stack at 5000 K, held it at 3200 K for 4.5 ps, cooled it to 1400 K in 9 ps and then to 100 K, and relaxed it. r²SCAN in VASP at 420 eV (PAW, Γ point, dipole correction) then relaxed it for up to 12 steps, towards 0.12 eV/Å. Atoms tagged 0 stayed where the potentials put them, and those tagged 2 moved as one body. A threshold shift is the vacuum step of a blank, which is the same stack with a layer of HfO₂, less this stack's. The learned potential is poor for open 4f shells, so it melted Y in place of Gd, and only the DFT relaxation tells the two apart. There Gd is trivalent, with its 4f electrons held in the core, so their levels are left out of the gap. Our DFT code has no PAW file of Eu, Gd or Yb with 4f in the core, so VASP calculated these cells. The undoped ones are our DFT code's.", "check_against_measurements": "This method missed its check: for six elements, differences between mean shifts were 0.32 V off, where 0.25 was allowed and predicting no change gives 0.44. That supports a large change's direction, and not its size. The other quantities are unchecked. Measured with Gd alone, in other stacks: about −0.35 V from a cap of unknown dose, though +0.11 V without the gate's silicon overlayer (Caraveo-Frescas et al., Applied Physics Letters, 2012). Measured with Sr alone, in other stacks: the most negative of five caps of unknown dose (Kirsch et al., Applied Physics Letters, 2008), whose shifts were 0.25 to 0.6 V in size (Sivasubramani et al., VLSI Symposium 2007).", "limits": "There is no silicon channel, gate metal or fixed charge, and the layer was put at the interface by hand. The potentials have no explicit long-range electrostatics. PET-MAD's energies favour large dipoles more than r²SCAN's do, so it probably exaggerates differences between layers. The slab's free faces can set its gap. The melt's height is fixed by an assumed volume for each oxide, which the added thickness mostly repeats.", "note": "This is one small glass. Its step scatters from glass to glass by 0.6 to 1.2 V, depending on the layer, so only the mean of many is a prediction. A state's shares are of its weight inside VASP's PAW spheres, and another division would give other shares.", "zero_of_the_shifts": "The blank only adds HfO₂ to HfO₂, which should shift nothing, yet its vacuum step lies 0.26 ± 0.05 V from that of the stack with no layer, for an unknown cause. So the zero of these shifts is unsure by about that much, and those from the blank were mostly more negative than the measured ones.", "threshold_shift_of_all_cells_V": {"mean": -0.618, "standard_error": 0.074, "cells": 128, "mean_from_the_stack_with_no_layer": -0.353}, "r2SCAN": {"vacuum_step_hafnia_less_silica_eV": -0.864, "slab_gap_eV": 4.012, "highest_filled_state_shares": {"Si": 0.0, "O": 0.88, "Hf": 0.06, "Sr": 0.0, "Gd": 0.06}, "lowest_empty_state_shares": {"Si": 0.0, "O": 0.14, "Hf": 0.86, "Sr": 0.0, "Gd": 0.0}, "threshold_shift_V": -0.83, "largest_force_left_eV_per_angstrom": 0.092, "dopants": {"Gd": {"effective_coordination_number": 5.46, "oxygen_bond_angstrom": 2.304, "share_of_its_oxygens_on_Si": 0.44, "share_of_its_oxygens_on_Hf": 0.56}, "Sr": {"effective_coordination_number": 4.16, "oxygen_bond_angstrom": 2.49, "share_of_its_oxygens_on_Si": 0.67, "share_of_its_oxygens_on_Hf": 0.22}}, "Si_O_Si_bridges": 42, "oxygens_on_one_Si": 12, "O_O_bonds": 0}, "structure_from_the_learned_potentials": {"cell_angstrom": [10.5, 10.5, 29.0], "elements": "Si O O O O O Si O O O O O Si Si O Si O O O Si O O O Si O Si Si Si O O Si Si O Si Si Si O O O Si Si O Si O O Si O O O O O Si O Si O O O O Si O Si O Si O O O O O O O O O O O O O O O Hf Hf O O O O O Hf Hf Hf Hf O O O O O O O Hf O Hf Hf O Hf O Hf Hf O O O O O Hf O O O O O O Hf O O O Hf O O Hf Hf O Hf O O Hf O Hf Hf O Hf O O O O O O Hf Hf O O O O O O O O Sr Gd Gd Gd Gd O Gd O Sr O Gd", "tags": "1101111100111111100001001000011101100010000010000010101010100010111001111112221212212121112122112122222122211121121221121211111222122122111222111111111111111111111", "positions_angstrom": [[0.23, 0.786, 11.251], [3.279, 4.571, 15.617], [5.498, 1.942, 7.655], [5.834, 6.437, 10.708], [9.967, 1.536, 12.505], [3.595, 7.599, 9.998], [2.491, 6.626, 9.336], [0.539, 3.979, 12.022], [8.62, 5.064, 6.555], [3.021, 6.167, 7.861], [4.358, 0.896, 12.216], [9.191, 3.483, 14.083], [5.158, 7.856, 10.412], [10.44, 2.958, 13.189], [6.181, 5.408, 20.071], [4.116, 8.199, 15.047], [7.379, 4.482, 11.534], [2.45, 4.68, 5.652], [6.457, 4.384, 7.884], [3.416, 8.642, 6.116], [3.221, 0.674, 7.295], [8.04, 5.88, 9.242], [1.993, 8.897, 6.912], [6.089, 3.212, 6.832], [7.697, 9.187, 16.166], [8.752, 9.887, 7.177], [2.376, 6.126, 6.346], [6.188, 8.374, 7.667], [5.011, 3.895, 5.829], [3.777, 1.536, 9.755], [2.072, 4.501, 11.799], [4.961, 9.992, 12.808], [9.232, 0.253, 5.878], [7.419, 5.922, 10.828], [2.398, 5.56, 14.748], [0.744, 7.982, 7.438], [3.233, 3.182, 7.648], [9.786, 8.64, 7.35], [1.107, 7.487, 9.002], [7.53, 5.58, 7.671], [8.826, 3.444, 6.456], [0.48, 1.343, 7.495], [0.002, 1.269, 5.935], [3.533, 9.895, 5.086], [2.067, 5.516, 10.477], [3.462, 3.5, 6.048], [7.404, 2.807, 5.985], [4.726, 8.61, 7.049], [8.807, 0.345, 8.496], [3.287, 2.171, 5.141], [5.606, 7.507, 14.816], [3.953, 1.818, 8.196], [1.853, 0.936, 11.587], [2.821, 0.724, 5.688], [3.111, 3.266, 11.593], [9.991, 2.781, 5.528], [6.331, 10.142, 13.636], [9.069, 2.975, 7.998], [6.594, 6.243, 15.342], [6.768, 6.92, 7.249], [9.789, 1.638, 8.555], [0.836, 6.633, 6.508], [3.262, 1.669, 11.29], [7.237, 9.408, 7.003], [5.17, 8.893, 11.642], [10.427, 1.794, 10.002], [2.919, 7.119, 14.936], [3.229, 7.18, 5.435], [1.272, 0.677, 5.174], [8.172, 7.072, 11.748], [1.089, 2.611, 14.248], [6.017, 8.593, 9.247], [3.663, 7.083, 18.259], [0.977, 5.436, 20.07], [9.033, 2.014, 20.274], [10.106, 5.441, 23.865], [2.048, 5.447, 23.904], [7.616, 3.699, 22.096], [2.614, 2.04, 18.084], [0.9, 0.191, 23.485], [6.291, 10.293, 18.403], [10.143, 3.69, 21.908], [2.05, 8.94, 23.904], [4.45, 1.688, 17.186], [4.85, 5.453, 23.846], [10.361, 0.162, 19.833], [3.481, 8.946, 22.37], [10.396, 3.636, 19.728], [2.422, 5.444, 18.645], [6.673, 7.555, 18.908], [4.852, 1.952, 23.848], [1.118, 9.057, 16.443], [10.142, 7.193, 21.908], [4.891, 7.198, 21.888], [0.989, 1.835, 19.575], [6.204, 1.873, 19.926], [8.734, 5.448, 22.392], [4.022, 9.085, 16.381], [8.733, 1.949, 22.392], [0.901, 7.193, 23.487], [7.619, 7.2, 22.097], [6.141, 0.201, 23.48], [4.85, 8.95, 23.844], [2.411, 8.749, 17.863], [0.902, 3.692, 23.487], [2.362, 0.193, 22.086], [4.89, 3.696, 21.892], [10.02, 8.471, 14.012], [8.951, 5.5, 20.164], [6.377, 5.822, 16.873], [6.143, 3.7, 23.479], [9.105, 3.68, 18.137], [0.998, 8.988, 19.496], [7.29, 5.45, 23.909], [3.684, 2.037, 20.186], [2.365, 3.696, 22.09], [10.106, 8.949, 23.864], [7.864, 9.048, 18.12], [1.249, 3.869, 18.044], [2.052, 1.942, 23.904], [4.142, 8.936, 20.254], [6.143, 7.2, 23.477], [3.679, 5.448, 20.287], [9.036, 7.163, 17.997], [4.964, 7.118, 19.812], [7.544, 5.572, 18.611], [1.353, 1.619, 16.648], [3.482, 1.945, 22.372], [7.293, 1.952, 23.914], [7.615, 0.202, 22.098], [5.125, 3.63, 19.801], [7.29, 8.952, 23.91], [3.481, 5.448, 22.372], [4.781, 0.32, 19.675], [2.362, 7.196, 22.085], [8.733, 8.951, 22.391], [9.0, 8.874, 20.199], [8.116, 6.683, 15.036], [5.73, 2.255, 14.656], [4.889, 0.199, 21.891], [10.11, 1.942, 23.861], [10.141, 0.189, 21.905], [10.323, 7.193, 19.674], [7.736, 1.998, 18.52], [0.842, 5.51, 15.292], [7.49, 1.767, 16.627], [3.019, 0.058, 18.579], [2.446, 5.397, 13.093], [6.163, 4.935, 14.518], [1.134, 6.919, 17.983], [9.059, 0.247, 18.34], [10.345, 9.78, 11.123], [1.43, 0.136, 14.676], [7.086, 3.393, 13.386], [5.968, 0.451, 15.951], [5.177, 3.653, 16.271], [10.264, 7.395, 15.946], [3.838, 9.337, 13.842], [0.166, 3.377, 16.134], [6.547, 3.736, 18.286], [0.004, 7.563, 11.626], [3.799, 3.908, 18.255], [7.903, 8.476, 13.802]]}, "structure_after_r2SCAN": {"cell_angstrom": [10.5, 10.5, 29.0], "elements": "Si O O O O O Si O O O O O Si Si O Si O O O Si O O O Si O Si Si Si O O Si Si O Si Si Si O O O Si Si O Si O O Si O O O O O Si O Si O O O O Si O Si O Si O O O O O O O O O O O O O O O Hf Hf O O O O O Hf Hf Hf Hf O O O O O O O Hf O Hf Hf O Hf O Hf Hf O O O O O Hf O O O O O O Hf O O O Hf O O Hf Hf O Hf O O Hf O Hf Hf O Hf O O O O O O Hf Hf O O O O O O O O Sr Gd Gd Gd Gd O Gd O Sr O Gd", "tags": "1101111100111111100001001000011101100010000010000010101010100010111001111112221212212121112122112122222122211121121221121211111222122122111222111111111111111111111", "positions_angstrom": [[0.19, 0.869, 11.267], [3.577, 4.744, 15.45], [5.498, 1.942, 7.655], [5.951, 6.506, 10.73], [9.948, 1.745, 12.453], [3.683, 7.641, 9.977], [2.561, 6.696, 9.314], [0.598, 4.183, 11.91], [8.62, 5.064, 6.555], [3.021, 6.167, 7.861], [4.388, 0.997, 12.148], [9.38, 3.722, 14.028], [5.241, 7.904, 10.417], [10.552, 3.152, 13.079], [6.48, 5.737, 19.789], [4.404, 8.363, 14.939], [7.554, 4.544, 11.441], [2.45, 4.68, 5.652], [6.457, 4.384, 7.884], [3.416, 8.642, 6.116], [3.221, 0.674, 7.295], [8.105, 5.919, 9.187], [1.993, 8.897, 6.912], [6.089, 3.212, 6.832], [8.053, 9.479, 15.903], [8.752, 9.887, 7.177], [2.376, 6.126, 6.346], [6.188, 8.374, 7.667], [5.011, 3.895, 5.829], [3.74, 1.518, 9.733], [2.166, 4.599, 11.731], [5.123, 10.152, 12.702], [9.232, 0.253, 5.878], [7.552, 6.003, 10.784], [2.68, 5.727, 14.605], [0.744, 7.982, 7.438], [3.233, 3.182, 7.648], [9.786, 8.64, 7.35], [1.164, 7.556, 9.005], [7.53, 5.58, 7.671], [8.826, 3.444, 6.456], [0.48, 1.343, 7.495], [0.002, 1.269, 5.935], [3.533, 9.895, 5.086], [2.142, 5.581, 10.409], [3.462, 3.5, 6.048], [7.404, 2.807, 5.985], [4.726, 8.61, 7.049], [8.807, 0.345, 8.496], [3.287, 2.171, 5.141], [5.872, 7.683, 14.601], [3.953, 1.818, 8.196], [1.833, 0.962, 11.591], [2.821, 0.724, 5.688], [3.114, 3.306, 11.501], [9.991, 2.781, 5.528], [6.546, 10.392, 13.402], [9.069, 2.975, 7.998], [6.925, 6.446, 15.063], [6.768, 6.92, 7.249], [9.789, 1.638, 8.555], [0.836, 6.633, 6.508], [3.243, 1.709, 11.258], [7.237, 9.408, 7.003], [5.247, 8.991, 11.591], [10.454, 1.836, 9.98], [3.199, 7.287, 14.808], [3.229, 7.18, 5.435], [1.272, 0.677, 5.174], [8.35, 7.17, 11.622], [1.289, 2.78, 14.012], [6.066, 8.633, 9.233], [3.977, 7.323, 17.989], [1.292, 5.73, 19.818], [9.34, 2.297, 19.977], [10.44, 5.752, 23.552], [2.383, 5.758, 23.592], [7.951, 4.01, 21.784], [2.889, 2.342, 17.927], [1.235, 0.503, 23.172], [6.728, 10.61, 18.168], [10.478, 4.002, 21.595], [2.384, 9.252, 23.592], [4.877, 1.853, 17.297], [5.185, 5.764, 23.533], [10.69, 0.451, 19.541], [3.816, 9.257, 22.057], [10.695, 3.933, 19.463], [2.743, 5.718, 18.401], [6.982, 7.865, 18.595], [5.186, 2.263, 23.535], [1.474, 9.323, 16.257], [10.477, 7.504, 21.596], [5.226, 7.509, 21.575], [1.295, 2.132, 19.35], [6.524, 2.169, 19.667], [9.068, 5.76, 22.08], [4.395, 9.271, 16.269], [9.068, 2.26, 22.079], [1.236, 7.505, 23.174], [7.953, 7.512, 21.784], [6.476, 0.512, 23.167], [5.185, 9.261, 23.531], [2.735, 9.017, 17.693], [1.237, 4.004, 23.174], [2.697, 0.504, 21.774], [5.225, 4.007, 21.579], [10.396, 8.7, 13.806], [9.271, 5.776, 19.868], [6.74, 6.065, 16.613], [6.478, 4.011, 23.167], [9.448, 3.894, 17.857], [1.297, 9.251, 19.28], [7.625, 5.762, 23.596], [4.003, 2.35, 19.926], [2.7, 4.007, 21.777], [10.44, 9.26, 23.551], [8.239, 9.33, 17.863], [1.573, 4.135, 17.854], [2.387, 2.253, 23.591], [4.471, 9.255, 19.888], [6.478, 7.512, 23.164], [4.004, 5.756, 20.003], [9.361, 7.449, 17.751], [5.282, 7.431, 19.514], [7.841, 5.9, 18.358], [1.739, 1.898, 16.426], [3.817, 2.256, 22.06], [7.628, 2.263, 23.602], [7.949, 0.513, 21.785], [5.461, 3.924, 19.537], [7.625, 9.263, 23.597], [3.816, 5.759, 22.059], [5.091, 0.669, 19.286], [2.697, 7.507, 21.772], [9.067, 9.262, 22.078], [9.312, 9.196, 19.888], [8.419, 6.952, 14.743], [5.744, 2.39, 14.487], [5.224, 0.51, 21.578], [10.445, 2.254, 23.548], [10.476, 0.5, 21.592], [10.658, 7.471, 19.416], [8.031, 2.247, 18.251], [1.128, 5.692, 15.138], [7.699, 2.138, 16.336], [3.211, 0.355, 18.358], [2.659, 5.522, 12.96], [6.507, 5.082, 14.31], [1.46, 7.2, 17.767], [9.427, 0.556, 18.014], [10.182, 9.893, 11.184], [1.721, 0.365, 14.481], [7.298, 3.384, 13.249], [6.221, 0.629, 15.778], [5.531, 3.862, 16.117], [10.604, 7.633, 15.739], [4.06, 9.527, 13.793], [0.418, 3.601, 15.969], [6.919, 4.034, 18.093], [0.19, 7.639, 11.524], [4.118, 4.185, 18.014], [8.248, 8.796, 13.557]]}, "run_times": ["melt and quench of 2 cells with the learned potential PET-MAD, 64 runs (163 atoms): 2,127 to 6,183 s each on 4 vCPUs (AMD EPYC, Intel Xeon).", "r²SCAN relaxation in VASP, 128 runs (163 atoms): 764 to 6,133 s each on 16 vCPUs (AMD EPYC, Intel Xeon).", "HSE06 single point in VASP, 4 runs (163 atoms): 1,410 to 1,821 s each on 16 vCPUs (AMD EPYC, Intel Xeon)."]}